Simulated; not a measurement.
{"formula": "Hf5NbRh4", "space_group": "P4/mmm", "property": "orbital make-up of the electronic states", "method": {"name": "r²SCAN, with Löwdin's projections of the states", "program": "our DFT code", "known_error": "In our tests on 61 crystals, our DFT code and VASP agreed within 0.05 eV on a centre and 1 point on a share nine times in ten, but another choice of orbitals often changes a share by 10 to 60% of itself, and typically moves a centre by 0.1 eV, or by 0.3 for an early metal's d and 0.7 for a metal's p."}, "notes": ["Our DFT code projects the states on free atoms' orbitals, made orthogonal by Löwdin's method, and our own script averages over energy, so counts and shares are approximate.", "A shell's centre is the mean energy of the middle 80% of its filled states, over all its element's atoms, and its marks are the means around their 10% and 90% points. Its count includes its share of the bonds, so a formally empty shell has one too.", "Energies are from the Fermi level, and states are counted down to −12 eV, or −17 for Hf 5d and Nb 4d. A shell may have gaps between its marks, so its centre is a mean and needn't be a level. Weight in a distant band can pull a mark far out, and the centre too.", "Densities of states are of both spins, and are converged to about 5%, except beside narrow peaks and in dips. Those at the Fermi level are averaged over about 0.1 eV, so beside a steep edge they take in its tail.", "The rest of the states lies in shells that aren't named, such as most elements' outer s, or in no orbital, as between the atoms. Most metals' empty p shells aren't projected on, so their neighbours' counts and shares take in part of that weight.", "These states are calculated without spin–orbit coupling, which would split Hf 5d."], "values": {"filled_shells": {"Hf 5d": {"electrons_per_atom": 2.9, "centre_eV": -2.83, "lower_mark_eV": -4.9, "upper_mark_eV": -0.5}, "Nb 4d": {"electrons_per_atom": 4.4, "centre_eV": -1.58, "lower_mark_eV": -3.4, "upper_mark_eV": -0.4}, "Rh 4d": {"electrons_per_atom": 8.3, "centre_eV": -3.38, "lower_mark_eV": -4.8, "upper_mark_eV": -1.7}}, "states_at_the_fermi_level_per_eV_per_atom": 0.72, "mean_states_per_eV_per_atom_in_ranges_from_the_fermi_level": {"−1.5 to 0 eV": 0.64, "−0.3 to 0 eV": 0.65, "0 to 0.3 eV": 0.79, "0 to 1.5 eV": 1.0}, "shares_at_the_fermi_level_percent": {"Hf 5d": 44, "Rh 4d": 24, "Nb 4d": 18, "the rest": 14}, "states_at_the_fermi_level_per_eV_per_atom_of_its_element": {"Hf 5d": 0.63, "Nb 4d": 1.31, "Rh 4d": 0.44}}, "structure": {"cell": {"a": 3.306, "c": 16.195}, "sites": [["Hf", "1a", 0, 0, 0], ["Hf", "2g", 0, 0, 0.1954], ["Hf", "2g", 0, 0, 0.3923], ["Nb", "1d", 0.5, 0.5, 0.5], ["Rh", "2h", 0.5, 0.5, 0.0965], ["Rh", "2h", 0.5, 0.5, 0.2877]], "relaxed_in": "r²SCAN", "starting_structure": "a calculated one from the Alexandria database"}, "ground_state": {"method": "r²SCAN", "program": "our DFT code", "energy_above_hull_meV_per_atom": 43, "magnetic_order": "none"}, "notes_on_the_results": {"notes": ["Within 1.5 eV of the Fermi level the density of states, per eV and atom and averaged over about 0.1 eV, is highest (1.27) at +1.45 eV. Within 1.5 eV of the Fermi level it is lowest (0.52) at −1.10 eV."]}, "run_times": {"this_property": ["Our DFT code, r²SCAN single point with density of states (10 atoms, 363 k-points, 1,600-point k-mesh for the density of states): 30 s on 16 vCPUs (AMD EPYC)."]}}